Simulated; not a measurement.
{"formula": "CoNiPd2", "space_group": "P-1", "property": "orbital make-up of the electronic states", "method": {"name": "r²SCAN, with Löwdin's projections of the states", "program": "our DFT code", "known_error": "In our tests on 61 crystals, our DFT code and VASP agreed within 0.05 eV on a centre and 1 point on a share nine times in ten, but another choice of orbitals often changes a share by 10 to 60% of itself, and typically moves a centre by 0.1 eV, or by 0.3 for an early metal's d and 0.7 for a metal's p."}, "notes": ["Our DFT code projects the states on free atoms' orbitals, made orthogonal by Löwdin's method, and our own script averages over energy, so counts and shares are approximate.", "A shell's centre is the mean energy of the middle 80% of its filled states, over all its element's atoms, and its marks are the means around their 10% and 90% points. Its count includes its share of the bonds, so a formally empty shell has one too.", "Energies are from the Fermi level, and states are counted down to −12 eV. A shell may have gaps between its marks, so its centre is a mean and needn't be a level. Weight in a distant band can pull a mark far out, and the centre too.", "Densities of states are of both spins, and are converged to about 5%, except beside narrow peaks and in dips. Those at the Fermi level are averaged over about 0.1 eV, so beside a steep edge they take in its tail.", "The rest of the states lies in shells that aren't named, such as most elements' outer s, or in no orbital, as between the atoms. Most metals' empty p shells aren't projected on, so their neighbours' counts and shares take in part of that weight.", "The remaining notes are on the crystal's structure and ground state.", "r²SCAN puts the magnetic metals Cr, Fe and Co too low in energy beside many of their compounds, so one that has been made can seem unstable, most of all where that element is among its competing phases.", "r²SCAN can give a metal moments that are too large, or that the real one lacks, and can choose the wrong order."], "structure": {"cell": {"a": 4.737, "b": 5.207, "c": 5.206, "alpha": 63.26, "beta": 84.92, "gamma": 66.66}, "sites": [["Co", "2i", 0.2195, 0.0024, 0.3602], ["Ni", "2i", 0.2211, 0.5037, 0.8605], ["Pd", "2i", 0.2715, 0.9796, 0.8642], ["Pd", "2i", 0.2718, 0.4779, 0.3628]], "relaxed_in": "r²SCAN", "starting_structure": "a calculated one from the Alexandria database"}, "values": {"filled_shells": {"Co 3d": {"electrons_per_atom": 7.6, "centre_eV": -2.99, "lower_mark_eV": -5.0, "upper_mark_eV": -0.8}, "Ni 3d": {"electrons_per_atom": 8.8, "centre_eV": -1.96, "lower_mark_eV": -4.1, "upper_mark_eV": -0.6}, "Pd 4d": {"electrons_per_atom": 9.4, "centre_eV": -3.16, "lower_mark_eV": -5.1, "upper_mark_eV": -1.0}}, "states_at_the_fermi_level_per_eV_per_atom": 0.82, "mean_states_per_eV_per_atom_in_ranges_from_the_fermi_level": {"−1.5 to 0 eV": 1.55, "−0.3 to 0 eV": 0.84, "0 to 0.3 eV": 0.81, "0 to 1.5 eV": 0.74}, "shares_at_the_fermi_level_percent": {"Ni 3d": 32, "Pd 4d": 31, "Co 3d": 25, "the rest": 13}, "states_at_the_fermi_level_per_eV_per_atom_of_its_element": {"Co 3d": 0.82, "Ni 3d": 1.03, "Pd 4d": 0.5}}, "ground_state": {"method": "r²SCAN", "program": "our DFT code", "energy_above_hull_meV_per_atom": 49, "magnetic_order": "ferromagnetic"}, "notes_on_the_results": {"notes": ["Within 1.5 eV of the Fermi level the density of states, per eV and atom and averaged over about 0.1 eV, is highest (2.27) at −1.30 eV. Within 1.5 eV of the Fermi level it is lowest (0.38) at the upper end of that range."]}, "run_times": {"this_property": ["Our DFT code, r²SCAN single point with density of states (8 atoms, 8×8×8 k-mesh, 3,360-point k-mesh for the density of states, spin-polarised): 3.9 min on 16 vCPUs (Intel Xeon)."]}}